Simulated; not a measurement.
{"formula": "AgAlP2Se6", "space_group": "C2", "property": "electric field gradients and quadrupole couplings", "method": {"name": "r²SCAN+rVV10", "program": "dft", "known_error": "In our tests on 74 crystals, 83 quadrupole couplings of various elements lay typically 10% from the measured ones, and within 25% four times in five, though small ones can be far off."}, "notes": ["The gradients are for atoms at rest. Vzz is the tensor's principal value of largest size. A coupling is the size of eQVzz/h, for the isotope's tabulated quadrupole moment Q (Stone, IAEA, INDC(NDS)-0833, 2021). A site's number counts its element's sites in the structure's order.", "The remaining notes are on the crystal's structure and ground state.", "r²SCAN+rVV10 puts Cu's and Ag's filled d levels too high, so such a compound's gap is typically 0.6 to 1.1 eV too narrow, and can close."], "caution": "Some of these results are doubtful; see the notes after them.", "structure": {"cell": {"a": 6.341, "b": 10.994, "c": 7.059, "beta": 106.72}, "sites": [["Ag", "2a", 0, 0, 0], ["Al", "2a", 0, 0.6662, 0], ["P", "4c", 0.0528, 0.3334, 0.1644], ["Se", "4c", 0.2189, 0.5093, 0.2535], ["Se", "4c", 0.225, 0.6756, 0.7502], ["Se", "4c", 0.2465, 0.8146, 0.2508]], "relaxed_in": "r²SCAN+rVV10", "starting_structure": "a calculated one from the Materials Project"}, "values": {"sites": {"Ag": {"Vzz_1e21_V_per_m2": -1.77, "asymmetry": 0.31}, "Al": {"Vzz_1e21_V_per_m2": -0.56, "asymmetry": 0.2, "Vzz_axis": "at 41° to its shortest bond (to Se)", "isotope": "27Al", "quadrupole_coupling_size_MHz": 1.98, "highest_NQR_line_MHz": 0.589}, "P": {"Vzz_1e21_V_per_m2": -0.099, "asymmetry": 0.86}, "Se1": {"Vzz_1e21_V_per_m2": 44.6, "asymmetry": 0.24}, "Se2": {"Vzz_1e21_V_per_m2": 44.8, "asymmetry": 0.23}, "Se3": {"Vzz_1e21_V_per_m2": 44.6, "asymmetry": 0.22}}}, "ground_state": {"method": "r²SCAN+rVV10", "program": "dft", "energy_above_hull_meV_per_atom": 0, "magnetic_order": "none"}, "notes_on_the_results": {"notes": ["By Löwdin's projections, Al's p orbital along the axis of Vzz holds 0.60 electrons, and the two across it 0.60 each on average. These counts move charge from anions to cations, so they compare only between sites with like neighbours, and to about 0.03 electron. In our tests an imbalance of under 0.2 electron followed the gradient poorly.", "Where the asymmetry is near 1, Vzz's sign and axis say little."]}, "run_times": {"this_property": ["r²SCAN+rVV10 single point with electric field gradients (10 atoms, 180 k-points): 15 s on 16 vCPUs (AMD EPYC).", "r²SCAN+rVV10 single point (10 atoms, 180 k-points): 15 s on 16 vCPUs (AMD EPYC).", "Together these used 8.0 vCPU-minutes."]}}